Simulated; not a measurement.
{"formula": "V3Co", "space_group": "Pm-3n", "property": "surface energy and work function", "of": {"face": "(1 1 0)", "termination": "half a plane of V, with V at 0.82 Å and Co at 1.63 Å beneath it as cut"}, "method": {"name": "r²SCAN on a slab", "program": "dft", "known_error": "In our r²SCAN tests, work functions were 0.2 eV too low on average and up to 0.7 (37 faces of 16 crystals), and five elements' mean surface energies within 21% of measurement; compounds' are untested."}, "notes": ["The slab has no spin, so any moment that Co would take up at the face is left out.", "The surface stress is rough: in our test on one face of a metal, it went from 0.8 to 1.9 N/m with the mesh and the thickness.", "The cut leaves half of one plane on each side, and a face that ends in a whole plane can have very different values.", "The cut breaks 46.5 V–V (2.31 to 2.83 Å) and 26.6 V–Co (2.58 Å) bonds per nm², for the two new faces together.", "The slab is bare and stoichiometric. A learned potential (PET-OMat) chose its cut and starting positions, from which r²SCAN relaxed it. A reconstruction may have been missed, and no other thickness was tried."], "structure": {"cell": {"a": 4.616}, "sites": [["V", "6c", 0.25, 0, 0.5], ["Co", "2a", 0, 0, 0]], "relaxed_in": "r²SCAN", "starting_structure": "a calculated one from the Materials Project", "slab": {"atoms": 64, "thickness_A": 13.1, "surface_cell": {"a": 4.62, "b": 13.05, "gamma": 90.0}}}, "values": {"surface_energy_J_per_m2": 3.42, "work_function_eV": 4.1, "tensile_surface_stress_averaged_over_directions_N_per_m": 2.2, "outer_atoms_move_out_from_slab_middle_A": {"V": -0.24}}, "ground_state": {"method": "r²SCAN", "program": "dft", "energy_above_hull_meV_per_atom": 0, "magnetic_order": "none"}, "notes_on_the_results": {"notes": ["Another cut of this face gives 3.4 J/m², as the mean of its two sides."]}, "run_times": {"this_property": ["The learned potential PET-OMat, first guess at the structure, which DFT may not use (8 atoms): 9 s on 4 vCPUs (Intel Xeon).", "The learned potential PET-OMat, screening and relaxations of candidate slabs, 4 runs (at most 112 atoms): from 40 s (1 face) to 1.7 min (8 faces) on 16 vCPUs (AMD EPYC), summing to 4.3 min.", "r²SCAN relaxation in a fixed cell, 7 runs (cell with vacuum): from 2.2 min (24 atoms, 64 k-points, 6 steps) to 23 min (64 atoms, 24 k-points, 6 steps) on 16 vCPUs, summing to 54 min.", "r²SCAN single point, 11 runs: from 28 s (16 atoms, 1,215 k-points) to 9.7 min (64 atoms, 45 k-points, cell with vacuum) on 16 vCPUs, summing to 36 min.", "r²SCAN single point, 3 runs (8 atoms): from 18 s to 54 s (both of those: 2,160 k-points) on 4 vCPUs (AMD EPYC), summing to 1.9 min.", "Together these used 25 vCPU-hours.", "These runs were for 7 cuts of its faces together."]}}